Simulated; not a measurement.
{"series": "C on Te's site in different crystals", "what_changes": "the host, in order of its band gap", "about": "These values are gathered from the members' own records, and the series may have further members that aren't given here. A pair of members is compared in the methods that have both. The methods disagree on it if two put it in opposite orders, each by more than any stated margin, and it's otherwise too close to tell if one is within that margin. Signs are counted likewise. A percentage is null where the mean size is within the margin. Agreement between methods doesn't show that they're right.", "quantities": [{"quantity": "the acceptor level, at which it turns negative, in eV above the valence-band top", "methods_and_checks": ["Each member is one guest atom in a supercell at one k-point, corrected for the cell's size, and usually by a larger cell in r²SCAN, which in narrow gaps has four. With VASP its structures were searched for in PBEsol and relaxed in r²SCAN, with rVV10 where that is named. The hybrids HSE06 and DD-RSH-CAM, in our DFT code, start mainly from those and from each other's, and r²SCAN's levels are set against HSE06's band edges, so the three aren't independent. Spin–orbit coupling is left out. Where an element has several sites, members may be on different ones. A value that isn't settled is left out, and the members' own records have further doubts. On 104 measured levels r²SCAN was 14% of the gap off on average, which passed our mark. It missed on 3d metals on a site and in Ge. On 105 measured levels HSE06 was 13% of the gap off on average, which passed our mark. It missed on 3d metals on a site, on interstitials and in Ge. On 98 measured levels DD-RSH-CAM was 16% of the gap off on average, which passed our mark. It missed on 3d metals on a site, on interstitials, in Ge, on single acceptors, on interstitial hydrogen and on 3d metals. The tests of the method as it's run here weren't blind: the calculation, and our rules for which values count, were refined after results on those cases had been seen, though nothing was fitted to them. In earlier blind tests against measurement, all three passed our mark on hydrogen and missed it on single donors, and r²SCAN passed it on 3d metals and missed it on single acceptors. A level in the gap is never negative, so the tally of signs says nothing here."], "members": [{"member": "Sb2Te3 (R-3m)", "note": "A hydrogen-like model gives it in each method.", "r²SCAN+rVV10": 0.0, "HSE06": 0.0, "DD-RSH-CAM": 0.0}, {"member": "Te (P3_121)", "r²SCAN+rVV10": 0.24, "HSE06": 0.24, "DD-RSH-CAM": 0.12}, {"member": "BiSbTe3 (P2/m)", "note": "A hydrogen-like model gives it in each method.", "r²SCAN+rVV10": 0.0, "HSE06": 0.0, "DD-RSH-CAM": 0.0}, {"member": "GeTe (R3m)", "note": "A hydrogen-like model gives it in each method.", "r²SCAN+rVV10": 0.0, "HSE06": 0.0, "DD-RSH-CAM": 0.0}, {"member": "MoTe2 (P6_3/mmc)", "note": "A spread carrier makes it less sure in HSE06 and DD-RSH-CAM.", "r²SCAN+rVV10": 0.95, "HSE06": 0.75, "DD-RSH-CAM": 0.73}, {"member": "CdTe (F-43m)", "note": "It is (+1/−1) in HSE06. It is probably shallower than is given in r²SCAN+rVV10.", "r²SCAN+rVV10": 0.12, "HSE06": 0.26, "DD-RSH-CAM": 0.52}, {"member": "ZnTe (F-43m)", "note": "A spread carrier makes it less sure in HSE06.", "r²SCAN+rVV10": 0.18, "HSE06": 0.06, "DD-RSH-CAM": 0.11}], "agreement": {"margin": 0.05, "all methods": {"on_each_member's_sign": {"agree": 4, "disagree": 0, "too_close_to_tell": 3}, "on_each_pair's_order": {"agree": 15, "disagree": 2, "too_close_to_tell": 4}}, "HSE06 against r²SCAN+rVV10": {"on_each_member's_sign": {"agree": 4, "disagree": 0, "too_close_to_tell": 3}, "on_each_pair's_order": {"agree": 16, "disagree": 1, "too_close_to_tell": 4}, "mean_difference": -0.0257, "mean_absolute_difference_as_percent_of_the_mean_size": 30.9, "mean_absolute_difference_in_changes_between_members_as_percent_of_their_mean_size": 35.9}, "DD-RSH-CAM against r²SCAN+rVV10": {"on_each_member's_sign": {"agree": 4, "disagree": 0, "too_close_to_tell": 3}, "on_each_pair's_order": {"agree": 15, "disagree": 2, "too_close_to_tell": 4}, "mean_difference": -0.00143, "mean_absolute_difference_as_percent_of_the_mean_size": 54.4, "mean_absolute_difference_in_changes_between_members_as_percent_of_their_mean_size": 61.8}}}, {"quantity": "formation energy from the elements at 0 K, with the Fermi level in mid-gap, in eV", "methods_and_checks": ["The guest comes from its element at 0 K, and any atom that it replaces returns to its own, so no compound limits their chemical potentials. The Fermi level is in the middle of HSE06's gap, and each method has its own lowest charge there. The elements have r²SCAN's structures and magnetic orders in each method, but for weak moments and moves worth under 0.05 eV, and any change that r²SCAN found in a larger supercell is added in each. Unless it's noted otherwise, the r²SCAN and rev-vdW-DF2 values are VASP's, shifted by our DFT code's difference from it on single points in r²SCAN. The HSE06 value comes from the same code and supercells as its levels, with no dispersion forces. The rev-vdW-DF2 value comes from single points in VASP on r²SCAN's structures and spins, at each charge within 0.5 eV of the lowest in r²SCAN. HSE06's and rev-vdW-DF2's formation energies haven't been checked against measurements."], "members": [{"member": "Sb2Te3 (R-3m)", "r²SCAN+rVV10": 3.64, "HSE06": 3.71, "rev-vdW-DF2": 3.47}, {"member": "Te (P3_121)", "r²SCAN+rVV10": 4.21, "HSE06": 4.35, "rev-vdW-DF2": 4.18}, {"member": "BiSbTe3 (P2/m)", "r²SCAN+rVV10": 4.42, "HSE06": 4.43, "rev-vdW-DF2": 4.36}, {"member": "GeTe (R3m)", "r²SCAN+rVV10": 3.04, "HSE06": 3.15, "rev-vdW-DF2": 2.94}, {"member": "Bi3SbTe6 (R-3m)", "r²SCAN+rVV10": 4.72, "rev-vdW-DF2": 4.57}, {"member": "Bi2Te3 (R-3m)", "note": "The charge in mid-gap is −1 in r²SCAN+rVV10, −2 in rev-vdW-DF2. At a charge of +3 the larger supercell gave no usable energy for its lowest state.", "r²SCAN+rVV10": 4.92, "rev-vdW-DF2": 4.76}, {"member": "MoTe2 (P6_3/mmc)", "r²SCAN+rVV10": 2.61, "HSE06": 2.76, "rev-vdW-DF2": 2.55}, {"member": "CdTe (F-43m)", "r²SCAN+rVV10": 5.69, "HSE06": 6.04, "rev-vdW-DF2": 5.13}, {"member": "ZnTe (F-43m)", "r²SCAN+rVV10": 3.98, "HSE06": 4.13, "rev-vdW-DF2": 3.34}], "agreement": {"margin": 0.1, "all methods": {"on_each_member's_sign": {"agree": 9, "disagree": 0}, "on_each_pair's_order": {"agree": 34, "disagree": 1, "too_close_to_tell": 1}}, "rev-vdW-DF2 against r²SCAN+rVV10": {"on_each_member's_sign": {"agree": 9, "disagree": 0}, "on_each_pair's_order": {"agree": 35, "disagree": 1}, "mean_difference": -0.214, "mean_absolute_difference_as_percent_of_the_mean_size": 5.2, "mean_absolute_difference_in_changes_between_members_as_percent_of_their_mean_size": 20.5}, "HSE06 against r²SCAN+rVV10": {"on_each_member's_sign": {"agree": 7, "disagree": 0}, "on_each_pair's_order": {"agree": 20, "disagree": 0, "too_close_to_tell": 1}, "mean_difference": 0.14, "mean_absolute_difference_as_percent_of_the_mean_size": 3.6, "mean_absolute_difference_in_changes_between_members_as_percent_of_their_mean_size": 9.7}}}]}